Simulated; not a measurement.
{"formula": "CsRaTaS4", "space_group": "P2_1/m", "property": "relaxed structure and formation energy", "method": {"name": "r²SCAN+rVV10", "program": "dft", "known_error": "On compounds with a large volume per atom in our tests, it missed measured formation enthalpies by 0.06 eV per atom and volumes by 1.7% on average."}, "notes": ["A learned potential took the relaxation's first steps, and DFT finished it. No distortion of lower symmetry was looked for, except any that an order of spins or orbitals brings, so the crystal may be unstable against one.", "The values with spin–orbit coupling rest on a further run, with no atom moved. All the others leave it out.", "The hull is built from a list of measured and predicted phases of these elements, in the same method. Most of those were relaxed by a learned potential and then loosely by DFT, which in a few left the potential's cell as it was.", "In our tests the cohesive energies of 22 transition metals missed by 0.4 eV per atom on average, and a compound carries its elements' errors in proportion.", "A label such as S1 counts that element's sites, in the structure's order.", "The formation energy is relative to bcc Cs, bcc Ra, bcc Ta and orthorhombic S₈.", "Our list of phases has no other structure of this formula, so none was compared.", "Nearly all the compounds of Ra from which the hull is built are copies of like elements' compounds, so a missing competing phase is likelier than usual.", "Radium has no stable isotope, so this crystal is radioactive.", "The gap in r²SCAN+rVV10 is typically 20 to 30% too narrow, by our tests."], "values": {"formation_energy_eV_per_atom": -1.707, "energy_above_hull_meV_per_atom": 1, "cohesive_energy_eV_per_atom": 5.01, "band_gap_eV": 3.01, "gap_is_direct": false, "least_direct_gap_eV": 3.1, "density_g_per_cm3": 4.86, "volume_Å3_per_atom": 32.62, "magnetic_order": "none", "formation_energy_with_spin_orbit_eV_per_atom": -1.706, "band_gap_with_spin_orbit_eV": 3.0, "least_direct_gap_with_spin_orbit_eV": 3.08, "dimensions_of_bonding": 3, "is_polar": false, "nearest_neighbours_Å": {"Ta–S": 2.26, "Ra–S": 3.25, "Cs–S": 3.57}, "neighbours": {"Cs": "8 S at 3.57 to 3.79 Å [2 more S at 4.48 Å]", "Ra": "9 S at 3.25 to 3.75 Å and 1 Ta at 3.74 Å", "Ta": "4 S (3 at 2.26 and 1 at 2.29 Å) [TaS₄ tetrahedron, angles 106 to 113°]", "S1": "1 Ta at 2.29 Å, 4 Ra (1 at 3.31, 2 at 3.65 and 1 at 3.75 Å) and 1 Cs at 3.63 Å", "S2": "1 Ta at 2.26 Å, 1 Ra at 3.25 Å and 3 Cs (1 at 3.57 and 2 at 3.63 Å)", "S3": "1 Ta at 2.26 Å, 2 Ra at 3.30 and 3.49 Å and 2 Cs at 3.68 and 3.79 Å"}, "lowest_mixture_of_other_formulas": [{"formula": "Ra3Ta2S8", "space_group": "P2/m", "share_of_atoms": 0.619, "formation_energy_eV_per_atom": -1.806, "structure_is_by_analogy": true}, {"formula": "Cs3TaS4", "space_group": "Pnma", "share_of_atoms": 0.381, "formation_energy_eV_per_atom": -1.55, "structure_is_from": "the Materials Project"}], "energy_above_that_mixture_meV_per_atom": 1}, "structure": {"cell": {"a": 6.954, "b": 7.093, "c": 9.838, "beta": 109.74}, "sites": [["Cs", "2e", 0.1612, 0.25, 0.4121], ["Ra", "2e", 0.2826, 0.25, 0.9702], ["Ta", "2e", 0.6764, 0.25, 0.7893], ["S", "2e", 0.8452, 0.25, 0.0339], ["S", "2e", 0.9009, 0.25, 0.6683], ["S", "4f", 0.5305, 0.0052, 0.2614]], "relaxed_in": "r²SCAN+rVV10", "before_relaxation": {"source": "a guess, made by putting other elements into another crystal's structure, with its cell estimated from like compounds, by learned potentials and a fit to DFT's volumes", "space_group": "P2_1/m", "cell": {"a": 7.346, "b": 7.105, "c": 9.652, "beta": 107.18}, "sites": [["Cs", "2e", 0.2077, 0.25, 0.4331], ["Ra", "2e", 0.265, 0.25, 0.9528], ["Ta", "2e", 0.6977, 0.25, 0.8009], ["S", "2e", 0.8652, 0.25, 0.042], ["S", "2e", 0.899, 0.25, 0.6627], ["S", "4f", 0.4983, 0.0025, 0.2427]]}}, "notes_on_the_results": {"notes": ["Through its 9 S, Ra shares faces with 2 Ra and 1 Ta, edges with 2 Ra and 3 Ta, and corners with 4 Ra. Through its 4 S, Ta shares a face with 1 Ra, and edges with 3 Ra. That count leaves out Cs.", "No moments survive from a start with parallel spins.", "The band gap is indirect, from the zone-boundary point k = (0.5, 0, −0.5) to Γ. The least direct gap lies at a point near k = (0.3, 0, −0.17). Here k is in the reciprocal axes of the conventional cell."]}, "run_times": {"relaxation_and_ground_state": ["The learned potential PET-MAD, first guess at the structure, which DFT may not use (14 atoms): 10 s on 4 vCPUs (AMD EPYC).", "r²SCAN+rVV10 single point, 2 runs (14 atoms): 22 s (18 k-points) and 2.3 min (24 k-points, spin-polarised) on 4 vCPUs (Intel Xeon).", "r²SCAN+rVV10 single point (14 atoms, 90 k-points): 23 s on 16 vCPUs (Intel Xeon).", "r²SCAN+rVV10 relaxation (14 atoms, 24 k-points, 12 steps): 2.2 min on 16 vCPUs (Intel Xeon).", "r²SCAN+rVV10 single point with band energies, 2 runs (14 atoms, 24 k-points): 17 s (bands at 42 k-points) and 26 s (bands at 76 k-points) on 16 vCPUs (Intel Xeon).", "r²SCAN+rVV10+SOC single point with band energies (14 atoms, 18 k-points, bands at 15 k-points): 76 s on 16 vCPUs (Intel Xeon).", "Together these used 85 vCPU-minutes."]}}